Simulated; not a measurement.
{"property": "formation energy and charge levels of a defect in a 2D semiconductor or insulator", "host": "monolayer SnS₂ (1T)", "formula": "SnS2", "defect": "an adatom of Na", "symbol": "Na_ad", "series": ["Adatoms on monolayer SnS₂, with what is put in changing", "Monolayers with Na as an adatom, with the host changing"], "method": "Plane-wave PAW DFT in our DFT code, on a free-standing monolayer that repeats only in its plane, with no symmetry and no vibrations. r²SCAN+rVV10 made 75 rough relaxations in a cell of 36 sites at one k-point, from different sites, remade bonds, random moves and net spins, and from the lowest neutral shapes among 120 relaxations in the learned potential PET-MAD and in another. r²SCAN+rVV10 relaxed the lowest few at each charge in the main cell of 108 sites at Γ, and HSE06, which has no dispersion here, relaxed the lowest few of those, and each charge's shape at the next. r²SCAN+rVV10 also tried HSE06's lowest. rev-vdW-DF2 relaxed only r²SCAN+rVV10's lowest, or failing that HSE06's. Each of these three functionals has its own lattice, which is held. Forces were brought under 0.025 eV/Å. The charges from −2 to +2 were tried. The screened hybrid is a single point on HSE06's structure. It is r²SCAN with a share of exact exchange that follows the sheet's calculated screening, from 13% at short range to 100% at long range. Spin–orbit coupling is only in the values that name it, which are single points with any moment along the normal. Each listed charge's lowest state in the main cell was tested by our DFT code's search for lower electronic states. A charged cell is corrected to a lone defect by our own form of the dielectric-slab correction (after Komsa and others, Phys. Rev. X 4, 031044), with r²SCAN+rVV10's static polarisabilities and the far atoms' potentials.", "lab_check_and_known_error": "This kind missed its lab check for levels, sites and ionisation energies, and passed it for the type of doping. The levels were measured by tunnelling in Mo and W dichalcogenides on substrates, while these sheets are free, and are themselves uncertain by 0.1 to 0.35 eV. With spin–orbit shifts added, HSE06's one-electron levels missed 21 measured depths by 0.30 eV on average (14% of the gap, against a mark of 10%), mostly by being shallower, and ordered 87% of clearly different pairs rightly. Its charge transition levels missed 12 by 0.29 eV (15%), the screened hybrid's by 0.27 (14%), and both ordered only 55% rightly. HSE06 had the measured type of doping in 24 of 26 cases, and the site, shape or spin in 10 of 14, some of them measured on thicker crystals, and two hosts' ionisation energies missed by 3% on average. Before doubtful measurements were set aside those were 25 of 29, 10 of 15 and, for three hosts, 6%. No formation energy was checked against a measurement. In r²SCAN+rVV10, and mostly in Mo and W dichalcogenides, a cell about twice as large moved formation energies and levels by 0.02 eV on average (under 1% of the mean energy or gap), though a shallow carrier's can move by 0.2. In that functional VASP repeated 49 formation energies to 0.02 eV on average (0.7% of their mean size), and 99 levels to under 0.01 eV (0.3% of the gap). In 59 cases from across this kind, a search with three times the starts found an HSE06 state that was over 0.1 eV lower (4% of a typical gap) at 10 of 195 charges, by up to 0.85 eV, though at none in a Mo or W dichalcogenide.", "definitions": "A defect counts as named while its guests stay near their sites and no other atom leaves its own by most of a bond. Other defects of the same atoms, such as swaps, weren't searched in full. Charge transition levels are thermodynamic, between the lowest shapes and spins found at each charge, and include the weakly screened energy of charging a sheet in vacuum. Of the band gaps, only the screened hybrid's and G₀W₀'s have that energy too, so a level just beyond another method's edge (a negative depth) can be inside a free sheet's gap. The screened hybrid's depths can be a few tenths of an eV too large, as its gap is mostly wider than G₀W₀'s and lacks spin–orbit coupling. A substrate or a dielectric would narrow the gap, and make donors and acceptors shallower. A carrier spreads over the cell if its mean weight on the outer half of the atoms is over 60% of that on all. A charge that is only such a carrier isn't counted, and a method that doesn't hold a charge has no value for its levels. A defect that is positive at mid-gap acts as a donor, and one that is negative as an acceptor, while a neutral one may still be a deep trap. There two charges are given where a level lies within 0.1 eV, and a neutral defect's spread carrier counts as given up. The screening length is 2π times the in-plane polarisability. One-electron levels are Kohn–Sham eigenvalues above that method's valence band, aligned by the far atoms with no charge correction. They're among the ten bands on either side of the last filled one, less those that spread over the cell. Without spin or spin–orbit coupling each holds two electrons. HSE06's solid reservoirs have r²SCAN+rVV10's cells, which are scaled to its own minimum unless they hold layers, chains or molecules. In a limit that is rich in one of the host's elements, the monolayer sets the other's, and no further compound is considered. A method in which the monolayer is unstable against its elements has no such limits. Heights count from the bent sheet, and nearest atoms are in Å from the defect's middle, with z along the normal. Moments are Hirshfeld's. A small v is a vacancy.", "notes": ["At the charge +2, r²SCAN+rVV10 didn't hold a further hole at the defect.", "At the charge -2, r²SCAN+rVV10 didn't hold a further electron at the defect."], "host_values": {"lattice_constants_Å": {"HSE06": [3.66], "r²SCAN+rVV10": [3.655], "rev-vdW-DF2": [3.683]}, "bonds_in_HSE06_Å": {"Sn–S": [2.56]}, "band_gap_eV": {"HSE06": 2.52, "screened hybrid": 3.58, "r²SCAN+rVV10": 1.95, "rev-vdW-DF2": 1.48, "r²SCAN+rVV10 with spin–orbit coupling": 1.96, "G₀W₀ from r²SCAN, on HSE06's structure": 3.38}, "valence_band_from_the_vacuum_eV": {"HSE06": -7.44, "screened hybrid": -8.03, "r²SCAN+rVV10": -7.11, "rev-vdW-DF2": -6.95, "r²SCAN+rVV10 with spin–orbit coupling": -7.11}, "static_screening_length_in_r²SCAN+rVV10_Å": 46.2, "carriers_trapped_by_the_perfect_sheet": {"about": "In the same cells and methods, the sheet with no defect was searched for a pair of holes or of electrons that traps itself, from joined atoms and broken bonds, and in HSE06 for a single carrier, from a few distortions. A positive depth means that they are lower trapped than in the band, and a negative one that the state is metastable. No barrier to trapping was calculated, and none of this was checked against a measurement.", "states": [{"carriers": "two holes", "structure_in_HSE06": "Of the host's atoms, these have drawn together: S–S from 3.66 to 2.11 Å. Of the host's atoms, these have drawn apart: S–Sn from 2.56 to 3.73 Å and S–Sn from 2.56 to 3.74 Å. The sheet bends by 0.2 Å across the cell.", "transition": "(+2/0)", "above_the_valence_band_eV": {"HSE06": 0.08, "screened hybrid": 0.51, "r²SCAN+rVV10": -0.37}}]}, "formation_energy_eV_per_formula_unit": {"HSE06": -1.36, "r²SCAN+rVV10": -1.38, "rev-vdW-DF2": -1.11}}, "formation_energy_when_neutral_eV": {"caution": "Some of these results are doubtful; see the notes after them.", "from bcc Na": {"HSE06": -1.06, "r²SCAN+rVV10": -1.37, "rev-vdW-DF2": -1.46}, "notes_on_the_results": {"caution": ["A carrier spreads over the cell, so this value depends on the cell's size. In r²SCAN+rVV10 it moves by +0.18 eV from Γ to the zone's boundary."]}}, "energy_released_as_the_free_neutral_atom_joins_the_sheet_eV": {"HSE06": 2.11, "r²SCAN+rVV10": 2.5, "rev-vdW-DF2": 2.48}, "charge_with_the_Fermi_level_at_mid_gap": {"HSE06": "+1", "screened hybrid": "+1", "r²SCAN+rVV10": "+1", "rev-vdW-DF2": "+1"}, "charges_stable_within_the_gap": {"HSE06": [1, 0], "screened hybrid": [1, 0, -1]}, "charge_transition_levels": [{"transition": "(+1/0)", "caution": "Some of these results are doubtful; see the notes after them.", "from_the_vacuum_eV": {"HSE06": -5.34, "screened hybrid": -5.33, "r²SCAN+rVV10": -5.54, "rev-vdW-DF2": -5.83, "r²SCAN+rVV10 with spin–orbit coupling": -5.54}, "above_the_valence_band_eV": {"HSE06": 2.1, "screened hybrid": 2.7, "r²SCAN+rVV10": 1.57, "rev-vdW-DF2": 1.12, "r²SCAN+rVV10 with spin–orbit coupling": 1.57}, "below_the_conduction_band_eV": {"HSE06": 0.42, "screened hybrid": 0.88, "r²SCAN+rVV10": 0.38, "rev-vdW-DF2": 0.37, "r²SCAN+rVV10 with spin–orbit coupling": 0.38}, "notes_on_the_results": {"caution": ["A carrier spreads over the cell, so this is a shallow, band-like level whose depth is mostly set by the cell's size, above all in the screened hybrid. In r²SCAN+rVV10 it moves by +0.18 eV from Γ to the zone's boundary."]}}, {"transition": "(0/-1)", "caution": "Some of these results are doubtful; see the notes after them.", "from_the_vacuum_eV": {"HSE06": -4.76, "screened hybrid": -4.8}, "above_the_valence_band_eV": {"HSE06": 2.68, "screened hybrid": 3.23}, "below_the_conduction_band_eV": {"HSE06": -0.16, "screened hybrid": 0.36}, "notes_on_the_results": {"caution": ["A carrier spreads over the cell at one of the two charges, so this value depends on the cell's size."]}}], "agreement_of_the_methods": "HSE06, r²SCAN+rVV10 and rev-vdW-DF2 agree on the sign of the formation energy from the elements, and span 0.40 eV, or 27% of the largest. HSE06, screened hybrid, r²SCAN+rVV10 and rev-vdW-DF2 agree on its charge at mid-gap. From the vacuum, the 4 functionals' (+1/0) levels span 0.50 eV, or 20% of HSE06's gap. From the vacuum, the 2 functionals' (0/-1) levels span 0.04 eV, or 2% of HSE06's gap.", "states": [{"charge": 1, "method": "HSE06", "net_spin_μB": 0, "structure": "One Na lies 1.94 Å beyond the sheet's outer plane of atoms, in line with a site of S on the sheet's far side along the normal, with 3 S at 2.85 Å.", "Bader_charges_e": ["Na +0.91"], "one_electron_levels_in_the_gap_eV": {"HSE06": [], "r²SCAN+rVV10 with spin–orbit coupling": []}, "charge_correction_eV": 0.78, "nearest_atoms": ["Na 0.00 0.00 3.37", "S -1.81 1.04 1.44", "S 0.00 -2.09 1.44", "S 1.81 1.04 1.44", "Sn -1.84 -1.07 -0.04", "Sn 0.00 2.13 -0.04", "Sn 1.85 -1.07 -0.04"], "next_states_found": [{"higher_by_eV": {"HSE06": 0.02}, "net_spin_μB": 0, "structure": "One Na lies 1.96 Å beyond the sheet's outer plane of atoms, in line with a site of Sn along the normal, with 3 S at 2.85 (×2) and 2.87 Å and 1 Sn at 3.53 Å."}]}, {"charge": 0, "method": "HSE06", "net_spin_μB": 1, "structure": "One Na lies 1.87 Å beyond the sheet's outer plane of atoms, in line with a site of S on the sheet's far side along the normal, with 3 S at 2.80 Å.", "Bader_charges_e": ["Na +0.90"], "electrons_spread_over_the_cell": 1, "one_electron_levels_in_the_gap_eV": {"HSE06": [], "r²SCAN+rVV10 with spin–orbit coupling": []}, "nearest_atoms": ["Na 0.00 0.00 3.29", "S -1.80 1.04 1.42", "S 1.81 1.04 1.42", "S 0.00 -2.08 1.42", "Sn 0.00 2.13 -0.06", "Sn -1.84 -1.07 -0.06", "Sn 1.85 -1.07 -0.06"], "next_states_found": [{"higher_by_eV": {"HSE06": 0.04}, "net_spin_μB": 1, "structure": "One Na lies 1.88 Å beyond the sheet's outer plane of atoms, in line with a site of Sn along the normal, with 3 S at 2.80 Å and 1 Sn at 3.46 Å."}]}, {"charge": -1, "method": "HSE06", "net_spin_μB": 0, "structure": "One Na lies 1.55 Å beyond the sheet's outer plane of atoms, in line with a site of Sn along the normal, with 3 S at 2.74 Å and 1 Sn at 3.29 Å.", "Bader_charges_e": ["Na +0.88"], "one_electron_levels_in_the_gap_eV": {"HSE06": ["1.83: filled, 67% on S, 33% on Sn"]}, "charge_correction_eV": 0.46, "nearest_atoms": ["Na 0.00 0.00 2.92", "S 0.00 2.31 1.44", "S 2.00 -1.16 1.44", "S -2.00 -1.16 1.44", "Sn 0.00 0.00 -0.37"]}], "lowest_neutral_shapes_of_the_search": [{"method": "r²SCAN+rVV10, roughly, in the small cell", "above_the_lowest_eV": 0.0, "net_spin_μB": 1, "structure": "One Na lies 1.75 Å beyond the sheet's outer plane of atoms, in line with a site of Sn along the normal, with 3 S at 2.77 Å and 1 Sn at 3.39 Å."}, {"method": "r²SCAN+rVV10, roughly, in the small cell", "above_the_lowest_eV": 0.03, "net_spin_μB": 1, "structure": "One Na lies 1.85 Å beyond the sheet's outer plane of atoms, in line with a site of S on the sheet's far side along the normal, with 3 S at 2.77 Å."}], "run_times": ["r²SCAN+rVV10 single point in our DFT code (36 atoms): 12 s on 4 vCPUs (AMD EPYC).", "r²SCAN+rVV10 rough relaxations of the search, up to eight in turn, in our DFT code, 16 runs (37 atoms): 47 to 8,297 s each on 4 vCPUs (AMD EPYC, Intel Xeon).", "relaxations with a learned potential, and not DFT (37 atoms): 9 s on one shared H100.", "relaxations with the learned potential PET-MAD, and not DFT (37 atoms): 64 s on 16 vCPUs (Intel Xeon).", "r²SCAN+rVV10 single point in our DFT code, 4 runs (108 to 109 atoms): 27 to 349 s each on 16 vCPUs (AMD EPYC, Intel Xeon).", "r²SCAN+rVV10 relaxation in our DFT code, 12 runs (109 atoms): 47 to 975 s each on 16 vCPUs (AMD EPYC, Intel Xeon).", "HSE06 single point in our DFT code (108 atoms): 14 s on one H100.", "HSE06 relaxation in our DFT code, 9 runs (109 atoms): 10 to 19 s each on one H200.", "HSE06 search for a lower electronic state in our DFT code, 3 runs (109 atoms): 21 to 30 s each on one H200.", "HSE06 search for a lower electronic state in our DFT code, 2 runs (109 atoms): 434 to 586 s each on 32 vCPUs (AMD EPYC, Intel Xeon).", "r²SCAN+rVV10 search for a lower electronic state in our DFT code, 4 runs (109 atoms): 107 to 195 s each on 16 vCPUs (Intel Xeon).", "screened hybrid single point in our DFT code (108 atoms): 26 s on one H200.", "screened hybrid single point with a search for a lower electronic state in our DFT code (109 atoms): 29 s on one H200.", "rev-vdW-DF2 single point in our DFT code (108 atoms): 23 s on 16 vCPUs (AMD EPYC).", "rev-vdW-DF2 relaxation with a search for a lower electronic state in our DFT code, 3 runs (109 atoms): 49 to 194 s each on 16 vCPUs (AMD EPYC, Intel Xeon 6975P-C).", "r²SCAN+rVV10 spin–orbit single point in our DFT code (108 atoms): 13 s on one H200.", "r²SCAN+rVV10 spin–orbit single point with a search for a lower electronic state in our DFT code (109 atoms): 10 s on one H200.", "screened hybrid single point with a search for a lower electronic state in our DFT code, 2 runs (109 atoms): 2,783 to 5,931 s each on 16 vCPUs (AMD EPYC 9755).", "r²SCAN+rVV10 spin–orbit single point with a search for a lower electronic state in our DFT code (109 atoms): 200 s on 32 vCPUs (AMD EPYC)."]}